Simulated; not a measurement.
{"material": "amorphous SiO₂/largely crystalline HfO₂ with an oxide layer of 50% In and 50% Sc", "family": "dipole layers between amorphous silica and largely crystalline hafnia", "design": {"dopant": "In", "codopant": "Sc", "share": 50}, "added_cations_1e14_per_cm2": {"In": 3.63, "Sc": 3.63}, "method": "Learned potentials made this structure. NEP89 quenched the two films, and PET-MAD relaxed them, and then, with every mass set to 25 u, melted the middle of the stack at 5000 K, held it at 3200 K for 4.5 ps, cooled it to 1400 K in 9 ps and then to 100 K, and relaxed it. r²SCAN at 500 eV (PAW, Γ point, dipole correction) then relaxed it for up to 12 steps, towards 0.12 eV/Å. Atoms tagged 0 stayed where the potentials put them, and those tagged 2 moved as one body. The undoped stacks' and crystalline oxides' values were calculated beforehand in the DFT code, with the same PAW files. A threshold shift is the vacuum step of a blank, which is the same stack with a layer of HfO₂, less this stack's.", "check_against_measurements": "This method missed its check: for six elements, differences between mean shifts were 0.32 V off, where 0.25 was allowed and predicting no change gives 0.44. That supports a large change's direction, and not its size. The other quantities are unchecked. No measured shift was compared for In. Measured with Sc alone, in other stacks: −0.05 V for a whole film of its oxide, with fixed charge taken out (Adachi et al., ECS Transactions 11(4), 157, 2007).", "limits": "There is no silicon channel, gate metal or fixed charge, and the layer was put at the interface by hand. The potentials have no explicit long-range electrostatics. PET-MAD's energies favour large dipoles more than r²SCAN's do, so it probably exaggerates differences between layers. The slab's free faces can set its gap. The melt's height is fixed by an assumed volume for each oxide, which the added thickness mostly repeats.", "note": "This is one small glass. Its step scatters from glass to glass by 0.6 to 1.2 V, depending on the layer, so only the mean of many is a prediction. A state's shares are as the DFT code divides it among the atoms, and another division would give other shares.", "zero_of_the_shifts": "The blank only adds HfO₂ to HfO₂, which should shift nothing, yet its vacuum step lies 0.26 ± 0.05 V from that of the stack with no layer, for an unknown cause. So the zero of these shifts is unsure by about that much, and those from the blank were mostly more negative than the measured ones. This layer's mean shift is negative from the blank and positive from the stack with no layer, so the calculation doesn't show which way it moves a threshold.", "threshold_shift_of_all_cells_V": {"mean": -0.08, "standard_error": 0.066, "cells": 127, "mean_from_the_stack_with_no_layer": 0.192}, "r2SCAN": {"vacuum_step_hafnia_less_silica_eV": -0.666, "slab_gap_eV": 3.87, "highest_filled_state_shares": {"Si": 0.0, "O": 0.95, "Hf": 0.03, "Sc": 0.0, "In": 0.01}, "lowest_empty_state_shares": {"Si": 0.03, "O": 0.53, "Hf": 0.13, "Sc": 0.11, "In": 0.21}, "threshold_shift_V": -0.582, "largest_force_left_eV_per_angstrom": 0.069, "dopants": {"In": {"effective_coordination_number": 5.58, "oxygen_bond_angstrom": 2.172, "share_of_its_oxygens_on_Si": 0.09, "share_of_its_oxygens_on_Hf": 0.91}, "Sc": {"effective_coordination_number": 4.36, "oxygen_bond_angstrom": 2.058, "share_of_its_oxygens_on_Si": 0.5, "share_of_its_oxygens_on_Hf": 0.62}}, "Si_O_Si_bridges": 42, "oxygens_on_one_Si": 11, "O_O_bonds": 0}, "structure_from_the_learned_potentials": {"cell_angstrom": [10.5, 10.5, 29.0], "elements": "Si O O O O O O Si O Si O O Si O Si Si O O O O O O O Si O Si Si Si O Si O O Si O Si O O O Si Si O O O O O O Si Si O O O O O O Si Si O O O O O Si Si O O O O Si O Si O Si Hf O O Hf O O Hf Hf Hf O O Hf O O Hf O O O O O O Hf Hf O O Hf O O O O O O O O Hf O O Hf O O Hf Hf O O Hf O O O O O O Hf O Hf O O O Hf O O O Hf Hf Hf Hf O O O O O Hf Hf O O Sc O O Sc In In Sc O O O O In O O O In Sc O", "tags": "11101010101011101001100101010110001111101001011000011100110100110100000121111222111222112121221211121112111222122122121122212111121221212121222211111111111111111111", "positions_angstrom": [[7.227, 4.446, 12.154], [0.772, 0.275, 10.742], [2.467, 7.625, 15.273], [4.388, 4.452, 6.318], [3.06, 9.789, 11.58], [7.135, 4.186, 6.251], [1.171, 2.58, 11.979], [8.097, 5.47, 6.627], [3.786, 1.803, 12.709], [2.338, 1.19, 6.063], [6.553, 1.479, 10.063], [5.652, 2.505, 7.696], [5.543, 7.446, 9.91], [7.022, 6.744, 10.024], [9.701, 5.886, 13.346], [0.326, 8.301, 8.688], [5.526, 8.758, 10.816], [5.387, 7.601, 8.296], [7.51, 8.94, 7.229], [7.193, 2.819, 12.44], [3.621, 6.616, 12.976], [2.685, 3.723, 8.031], [7.8, 0.941, 7.82], [0.537, 3.126, 13.55], [9.202, 10.196, 5.674], [2.986, 2.694, 11.651], [0.176, 9.542, 6.005], [3.817, 7.414, 14.413], [9.549, 5.746, 5.926], [0.191, 1.742, 10.731], [9.787, 6.386, 11.792], [5.148, 8.707, 6.034], [6.307, 1.23, 8.468], [0.181, 9.492, 7.62], [1.664, 9.412, 10.956], [9.942, 7.032, 14.429], [9.664, 8.171, 9.798], [4.403, 6.392, 10.47], [7.332, 5.318, 9.336], [5.132, 10.328, 6.291], [8.629, 8.733, 12.182], [1.743, 5.409, 6.091], [5.978, 4.854, 8.532], [0.347, 4.702, 13.469], [0.517, 6.892, 7.898], [3.296, 4.276, 11.747], [4.264, 5.616, 11.884], [0.481, 6.482, 6.324], [0.49, 7.967, 5.538], [2.345, 2.781, 5.605], [3.814, 0.568, 5.745], [9.102, 1.711, 11.025], [1.702, 8.667, 9.507], [8.232, 5.058, 13.276], [2.765, 4.144, 6.46], [6.256, 7.944, 6.966], [7.732, 4.391, 10.601], [7.004, 0.32, 12.367], [8.501, 5.274, 8.202], [3.171, 2.127, 10.124], [6.557, 0.323, 5.628], [7.849, 10.387, 6.559], [7.492, 1.545, 11.422], [0.752, 8.501, 11.929], [1.267, 0.123, 5.433], [0.741, 2.535, 9.441], [5.297, 0.058, 7.916], [2.272, 2.344, 8.776], [1.971, 1.234, 7.646], [5.749, 4.013, 7.142], [7.004, 6.656, 6.347], [9.785, 7.958, 11.424], [9.992, 2.164, 23.132], [7.165, 7.366, 19.802], [7.636, 4.195, 16.02], [3.131, 7.344, 18.202], [1.932, 0.39, 19.91], [3.594, 3.913, 23.558], [2.151, 7.412, 22.036], [4.742, 5.661, 23.124], [5.624, 4.905, 16.081], [9.21, 2.06, 16.724], [4.364, 8.909, 17.3], [9.99, 5.663, 23.14], [5.992, 5.662, 21.539], [6.034, 0.411, 23.506], [0.446, 5.633, 19.403], [1.855, 3.932, 19.9], [8.842, 7.415, 23.567], [4.562, 8.9, 14.097], [8.845, 0.42, 23.566], [4.602, 3.78, 19.403], [8.843, 3.912, 23.562], [4.74, 9.159, 23.13], [0.766, 2.038, 19.446], [0.741, 9.157, 21.555], [4.295, 0.664, 15.965], [8.299, 3.911, 17.957], [1.82, 5.648, 17.881], [0.785, 3.915, 23.504], [9.93, 3.578, 19.168], [7.038, 9.311, 17.62], [4.404, 5.688, 17.79], [3.269, 9.16, 21.742], [9.976, 0.493, 19.014], [9.74, 8.521, 17.127], [2.996, 0.135, 17.519], [8.521, 2.165, 21.743], [0.785, 0.414, 23.505], [7.407, 7.414, 22.033], [6.895, 2.292, 17.875], [3.593, 7.412, 23.557], [9.992, 9.163, 23.142], [5.768, 5.742, 19.431], [8.52, 9.166, 21.755], [3.266, 5.662, 21.741], [8.152, 9.693, 13.838], [0.748, 2.162, 21.549], [7.188, 4.045, 19.814], [7.123, 0.46, 19.9], [0.74, 5.666, 21.553], [3.272, 2.161, 21.748], [6.034, 3.918, 23.505], [3.048, 4.029, 18.13], [3.594, 0.41, 23.561], [5.776, 2.102, 19.488], [5.724, 3.359, 14.678], [3.904, 3.724, 16.343], [1.922, 8.938, 17.965], [7.408, 0.415, 22.038], [1.926, 7.196, 19.893], [8.519, 5.665, 21.752], [6.033, 7.408, 23.501], [8.47, 7.365, 18.112], [7.405, 3.915, 22.033], [5.748, 9.616, 15.882], [4.74, 2.162, 23.137], [9.827, 7.424, 19.609], [5.994, 2.168, 21.554], [7.083, 8.502, 14.887], [0.784, 7.414, 23.514], [5.995, 9.158, 21.548], [2.156, 3.911, 22.032], [2.157, 0.411, 22.034], [5.756, 5.095, 12.291], [6.91, 5.747, 17.739], [0.523, 8.485, 15.57], [2.125, 2.154, 17.881], [9.476, 5.644, 17.883], [0.162, 1.231, 15.547], [0.497, 9.172, 19.448], [3.869, 2.32, 14.788], [7.611, 2.6, 14.853], [1.558, 0.011, 16.09], [9.679, 2.339, 13.925], [9.904, 10.041, 14.682], [1.64, 2.57, 14.592], [8.222, 0.554, 17.918], [4.581, 7.472, 19.595], [7.071, 0.603, 15.157], [4.946, 6.486, 15.171], [5.75, 9.248, 19.394], [4.845, 9.863, 12.229], [4.579, 0.599, 18.939]]}, "structure_after_r2SCAN": {"cell_angstrom": [10.5, 10.5, 29.0], "elements": "Si O O O O O O Si O Si O O Si O Si Si O O O O O O O Si O Si Si Si O Si O O Si O Si O O O Si Si O O O O O O Si Si O O O O O O Si Si O O O O O Si Si O O O O Si O Si O Si Hf O O Hf O O Hf Hf Hf O O Hf O O Hf O O O O O O Hf Hf O O Hf O O O O O O O O Hf O O Hf O O Hf Hf O O Hf O O O O O O Hf O Hf O O O Hf O O O Hf Hf Hf Hf O O O O O Hf Hf O O Sc O O Sc In In Sc O O O O In O O O In Sc O", "tags": "11101010101011101001100101010110001111101001011000011100110100110100000121111222111222112121221211121112111222122122121122212111121221212121222211111111111111111111", "positions_angstrom": [[7.244, 4.369, 12.092], [0.818, 0.238, 10.571], [2.54, 7.188, 15.34], [4.388, 4.452, 6.318], [2.976, 9.636, 11.64], [7.135, 4.186, 6.251], [1.212, 2.435, 11.894], [8.097, 5.47, 6.627], [3.821, 1.539, 12.546], [2.338, 1.19, 6.063], [6.544, 1.421, 10.068], [5.652, 2.505, 7.696], [5.529, 7.388, 9.902], [7.018, 6.711, 10.032], [9.758, 5.762, 13.223], [0.326, 8.301, 8.688], [5.47, 8.706, 10.798], [5.387, 7.601, 8.296], [7.51, 8.94, 7.229], [7.278, 2.744, 12.378], [3.49, 6.359, 12.877], [2.685, 3.723, 8.031], [7.8, 0.941, 7.82], [0.531, 2.945, 13.444], [9.202, 10.196, 5.674], [3.01, 2.51, 11.573], [0.176, 9.542, 6.005], [3.792, 7.083, 14.317], [9.549, 5.746, 5.926], [0.205, 1.687, 10.635], [9.954, 6.26, 11.669], [5.148, 8.707, 6.034], [6.307, 1.23, 8.468], [0.181, 9.492, 7.62], [1.6, 9.35, 10.945], [9.997, 6.894, 14.319], [9.625, 8.151, 9.743], [4.416, 6.29, 10.43], [7.335, 5.299, 9.327], [5.132, 10.328, 6.291], [8.462, 8.407, 12.073], [1.743, 5.409, 6.091], [5.978, 4.854, 8.532], [0.327, 4.515, 13.377], [0.517, 6.892, 7.898], [3.337, 4.076, 11.65], [4.254, 5.44, 11.796], [0.481, 6.482, 6.324], [0.49, 7.967, 5.538], [2.345, 2.781, 5.605], [3.814, 0.568, 5.745], [9.125, 1.627, 10.915], [1.698, 8.569, 9.525], [8.245, 5.07, 13.136], [2.765, 4.144, 6.46], [6.256, 7.944, 6.966], [7.735, 4.321, 10.54], [7.131, 0.244, 12.372], [8.501, 5.274, 8.202], [3.202, 1.986, 10.044], [6.557, 0.323, 5.628], [7.849, 10.387, 6.559], [7.542, 1.455, 11.383], [0.592, 8.556, 11.915], [1.267, 0.123, 5.433], [0.746, 2.572, 9.409], [5.297, 0.058, 7.916], [2.272, 2.344, 8.776], [1.971, 1.234, 7.646], [5.749, 4.013, 7.142], [7.004, 6.656, 6.347], [9.737, 7.829, 11.345], [9.929, 1.717, 22.736], [7.074, 6.902, 19.464], [7.637, 3.846, 15.691], [2.998, 6.921, 17.752], [1.883, -0.039, 19.42], [3.531, 3.466, 23.163], [2.089, 6.964, 21.641], [4.68, 5.214, 22.729], [5.592, 4.522, 15.799], [9.243, 1.736, 16.551], [4.223, 8.567, 17.099], [9.927, 5.216, 22.744], [5.929, 5.215, 21.144], [5.971, -0.036, 23.11], [0.355, 5.225, 19.028], [1.803, 3.489, 19.529], [8.78, 6.967, 23.171], [4.449, 8.595, 13.987], [8.783, -0.027, 23.171], [4.54, 3.366, 19.011], [8.78, 3.465, 23.166], [4.678, 8.711, 22.734], [0.642, 1.654, 19.07], [0.679, 8.709, 21.159], [4.267, 0.307, 15.805], [8.266, 3.488, 17.628], [1.699, 5.201, 17.49], [0.722, 3.468, 23.109], [9.874, 3.244, 18.882], [6.896, 8.805, 17.371], [4.287, 5.287, 17.444], [3.207, 8.713, 21.347], [9.845, 0.131, 18.763], [9.537, 8.38, 17.016], [2.865, -0.262, 17.338], [8.458, 1.717, 21.347], [0.723, -0.034, 23.109], [7.344, 6.966, 21.637], [6.847, 1.879, 17.442], [3.531, 6.964, 23.162], [9.93, 8.715, 22.746], [5.631, 5.328, 19.077], [8.458, 8.718, 21.36], [3.203, 5.214, 21.346], [8.14, 9.385, 13.748], [0.686, 1.715, 21.154], [7.123, 3.57, 19.439], [7.051, 0.041, 19.506], [0.677, 5.219, 21.157], [3.21, 1.713, 21.352], [5.972, 3.471, 23.109], [2.949, 3.624, 17.775], [3.532, -0.038, 23.165], [5.767, 1.716, 19.095], [5.693, 2.926, 14.468], [3.836, 3.4, 16.009], [1.682, 8.498, 17.529], [7.345, -0.033, 21.643], [1.838, 6.776, 19.48], [8.456, 5.217, 21.356], [5.971, 6.961, 23.105], [8.33, 6.96, 17.822], [7.342, 3.467, 21.637], [5.664, 9.244, 15.706], [4.678, 1.714, 22.742], [9.715, 6.968, 19.297], [5.932, 1.721, 21.159], [7.001, 8.164, 14.671], [0.721, 6.966, 23.119], [5.932, 8.71, 21.152], [2.093, 3.464, 21.636], [2.094, -0.037, 21.638], [5.745, 4.949, 12.241], [6.807, 5.329, 17.417], [0.546, 8.308, 15.545], [1.944, 1.776, 17.45], [9.38, 5.268, 17.509], [0.221, 1.001, 15.366], [0.306, 8.756, 19.074], [3.825, 1.913, 14.627], [7.547, 2.199, 14.659], [1.605, -0.342, 15.721], [9.703, 2.098, 13.769], [9.842, 9.809, 14.628], [1.647, 2.356, 14.444], [8.174, 0.052, 17.519], [4.472, 7.038, 19.207], [7.064, 0.207, 15.121], [4.997, 6.168, 14.942], [5.577, 8.85, 19.067], [4.756, 9.749, 12.224], [4.493, 0.255, 18.626]]}, "run_times": ["melt and quench of 2 cells with the learned potential PET-MAD, 64 runs (164 atoms): 2,557 to 7,213 s each on 4 vCPUs (AMD EPYC, Intel Xeon).", "r²SCAN relaxation, 128 runs (164 atoms): 101 to 719 s each on 16 vCPUs (AMD EPYC, Intel Xeon).", "HSE06 single point, 4 runs (164 atoms): 594 to 761 s each on 16 vCPUs (AMD EPYC, Intel Xeon)."]}